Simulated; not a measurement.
{"formula": "Sr2CrO4", "space_group": "I4/mmm", "property": "surface energy and band edges", "of": {"face": "(1 1 0)", "termination": "half a plane of O, with Sr2CrO2 at 1.36 Å beneath it as cut"}, "method": {"name": "r²SCAN+U (U = 1 eV on Cr) on a slab", "program": "dft"}, "notes": ["The cut leaves half of one plane on each side, and a face that ends in a whole plane can have very different values.", "The cut breaks 23.8 Sr–O (2.61 to 2.72 Å) and 6.0 Cr–O (1.92 Å) bonds per nm², for the two new faces together.", "In the slab, the orbitals that have a U started from the crystal's own filling. The free atoms were slightly shaken. The outer ions' other fillings weren't searched, and one may lie lower.", "The slab is bare and stoichiometric. A learned potential (PET-OMat) chose its cut and starting positions, from which r²SCAN+U relaxed it, with its middle held.", "The remaining notes are on the crystal's structure and ground state.", "A real form can lie above another if it is made at high pressure or temperature. DFT can also misrank two forms, as r²SCAN puts rutile above anatase, and hcp Co above bcc.", "r²SCAN+U can choose the wrong magnetic order, or give one to a crystal that really has none."], "caution": "Some of these results are doubtful; see the notes after them.", "structure": {"cell": {"a": 3.838, "c": 12.405}, "sites": [["Sr", "4e", 0, 0, 0.3574], ["Cr", "2a", 0, 0, 0], ["O", "4c", 0, 0.5, 0], ["O", "4e", 0, 0, 0.1553]], "relaxed_in": "r²SCAN+U (U = 1 eV on Cr)", "starting_structure": "a calculated one from the Materials Project", "slab": {"atoms": 28, "thickness_A": 10.9, "surface_cell": {"a": 5.42, "b": 6.77, "gamma": 113.6}}}, "values": {"surface_energy_J_per_m2": null, "ionisation_energy_eV": null, "electron_affinity_eV": null}, "ground_state": {"method": "r²SCAN+U", "program": "dft", "energy_above_hull_meV_per_atom": 8, "magnetic_order": "antiferromagnetic"}, "notes_on_the_results": {"notes": ["The slab, or the cell that it's set against, may not have kept the crystal's state of spins and orbitals. So its figures are unreliable, and none is given as a value.", "The remaining notes are on the crystal's structure and ground state.", "The crystal lies 8 meV per atom above another structure of this formula, a measured one (COD 1539958) in space group Pna2_1.", "In our tests on oxides of tetravalent or pentavalent Cr, so narrow a gap in r²SCAN with a U was typically a quarter of HSE06's. So it may be several times too narrow, though the only one that we could set against measurement was too wide."], "on_the_method": {"known_error": "None applies, since it gives no value."}}, "run_times": {"this_property": ["The learned potential PET-OMat, first guess at the structure, which DFT may not use (14 atoms): 11 s on 4 vCPUs (AMD EPYC).", "The learned potential PET-OMat, screening and relaxations of candidate slabs, 4 runs: from 44 s (at most 96 atoms, 1 face) to 4.4 min (at most 200 atoms, 3 faces) on 16 vCPUs, summing to 9.3 min.", "r²SCAN+U relaxation in a fixed cell, 5 runs (spin-polarised): from 88 s (28 atoms, 20 k-points, cell with vacuum, 6 steps) to 2.5 min (28 atoms, 25 k-points, cell with vacuum, 8 steps) on 16 vCPUs (AMD EPYC), summing to 10 min.", "r²SCAN+U single point, 3 runs (14 atoms, spin-polarised): from 11 s (252 k-points) to 34 s (240 k-points) on 16 vCPUs (AMD EPYC), summing to 57 s.", "r²SCAN+U single point, 8 runs (spin-polarised): from 11 s (14 atoms, 210 k-points) to 19 min (126 atoms, 12 k-points, cell with vacuum) on 16 vCPUs (AMD EPYC), summing to 37 min.", "r²SCAN+U relaxation in a fixed cell, 3 runs (spin-polarised, cell with vacuum): from 5.6 min (84 atoms, 6 k-points, 7 steps) to 9.9 min (84 atoms, 15 k-points, 7 steps) on 16 vCPUs (AMD EPYC), summing to 21 min.", "r²SCAN+U single point with band energies (42 atoms, 36 k-points, bands at 38 k-points, spin-polarised, cell with vacuum): 5.2 min on 16 vCPUs (AMD EPYC).", "HSE06 single point with band energies (14 atoms, 36 k-points, bands at 3 k-points, spin-polarised): 21 s on 16 vCPUs (AMD EPYC).", "r²SCAN+U single point with band energies, 2 runs (14 atoms, bands at 1 k-point, spin-polarised): 9 s (36 k-points) and 18 s (162 k-points) on 4 vCPUs (AMD EPYC).", "HSE06 single point, with its SCF unconverged, 2 runs (28 atoms, 9 k-points, spin-polarised, cell with vacuum): 2.4 to 4.7 min each on 16 vCPUs (AMD EPYC).", "Together these used 25 vCPU-hours.", "These runs were for 4 cuts of its faces together."]}}